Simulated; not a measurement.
{"formula": "MgTeO4", "space_group": "P2/c", "property": "surface energy and band edges", "of": {"face": "(1 1 -1)", "termination": "O, with O at 0.21 Å and O at 0.47 Å beneath it as cut"}, "method": {"name": "r²SCAN on a slab, with HSE06 for the band edges that are marked so", "program": "dft", "known_error": "In our tests on ten faces, ionisation energies were on average 0.4 eV off in HSE06 and 0.8 in r²SCAN, and up to 1.1 and 1.7 too low (MgO), and seven faces' affinities 0.3 and 0.4 eV off on average, and up to 0.9 and 1.2; the surface energy is untested."}, "notes": ["The band edges are the crystal's own, and leave out the face's states in the gap.", "The cut breaks 9.0 Mg–O (2.09 to 2.14 Å) and 4.5 Te–O (1.97 Å) bonds per nm², for the two new faces together.", "The slab is bare and stoichiometric. A learned potential (PET-OMat) chose its cut and starting positions, from which r²SCAN relaxed it, with its middle held. A reconstruction may have been missed.", "The values leave out spin–orbit coupling.", "The remaining notes are on the crystal's structure and ground state.", "The gap in r²SCAN is typically 20 to 30% too narrow, by our tests."], "structure": {"cell": {"a": 4.689, "b": 5.599, "c": 5.038, "beta": 93.11}, "sites": [["Mg", "2e", 0, 0.1525, 0.25], ["Te", "2f", 0.5, 0.6662, 0.25], ["O", "4g", 0.24, 0.1229, 0.5949], ["O", "4g", 0.2818, 0.395, 0.0665]], "relaxed_in": "r²SCAN", "starting_structure": "a calculated one from the Materials Project", "slab": {"atoms": 72, "thickness_A": 17.9, "surface_cell": {"a": 6.69, "b": 7.3, "gamma": 115.1}}}, "values": {"surface_energy_J_per_m2": 0.97, "ionisation_energy_eV": 8.0, "electron_affinity_eV": 5.5, "ionisation_energy_hse06_eV": 8.85, "electron_affinity_hse06_eV": 5.24, "gap_at_face_eV": 2.11, "filled_surface_states_above_valence_top_eV": 0.39, "tensile_surface_stress_averaged_over_directions_N_per_m": 1.8, "outer_atoms_move_out_from_slab_middle_A": {"O": -0.06}}, "ground_state": {"method": "r²SCAN", "program": "dft", "energy_above_hull_meV_per_atom": 0, "magnetic_order": "none"}, "run_times": {"this_property": ["The learned potential PET-OMat, first guess at the structure, which DFT may not use (12 atoms): 9 s on 4 vCPUs (AMD EPYC).", "The learned potential PET-OMat, screening and relaxations of candidate slabs, 3 runs (at most 128 atoms): from 1.8 min (1 face) to 6.4 min (14 faces) on 16 vCPUs, summing to 10 min.", "r²SCAN relaxation in a fixed cell (24 atoms, 16 k-points, cell with vacuum, 6 steps): 25 s on 4 vCPUs (Intel Xeon 6975P-C).", "r²SCAN single point, 3 runs: from 11 s (12 atoms, 100 k-points) to 42 s (24 atoms, 20 k-points, cell with vacuum) on 4 vCPUs, summing to 78 s.", "r²SCAN relaxation in a fixed cell, 5 runs (cell with vacuum): from 10 s (36 atoms, 12 k-points, 5 steps) to 49 s (72 atoms, 9 k-points, 5 steps) on 16 vCPUs, summing to 2.3 min.", "r²SCAN single point, 5 runs (cell with vacuum): from 7 s (36 atoms, 20 k-points) to 34 s (72 atoms, 9 k-points) on 16 vCPUs, summing to 95 s.", "r²SCAN single point, 4 runs: from 5 s (24 atoms, 9 k-points, cell with vacuum) to 50 s (36 atoms, 9 k-points, cell with vacuum) on 4 vCPUs, summing to 87 s.", "r²SCAN single point with band energies, 3 runs (cell with vacuum): from 33 s (36 atoms, 20 k-points, bands at 38 k-points) to 59 s (72 atoms, 9 k-points, bands at 20 k-points) on 16 vCPUs (Intel Xeon), summing to 2.2 min.", "r²SCAN single point with band energies, 2 runs (12 atoms, bands at 1 k-point): 4 s (54 k-points) and 6 s (72 k-points) on 4 vCPUs (AMD EPYC).", "HSE06 single point with band energies (12 atoms, 72 k-points, bands at 1 k-point): 16 s on 16 vCPUs (Intel Xeon).", "HSE06 single point, 3 runs (cell with vacuum): from 25 s (24 atoms, 9 k-points) to 47 s (48 atoms, 4 k-points) on 16 vCPUs, summing to 97 s.", "Together these used 5.1 vCPU-hours.", "These runs were for 3 cuts of its faces together."]}}